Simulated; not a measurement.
{"material": "amorphous Ti₅₄Hf₃₇Zr₉ oxide", "family": "amorphous high-κ oxides", "design": {"base": "Ti", "second": "Hf", "second_percent": 37, "third": "Zr", "third_percent": 9, "fourth": null, "fourth_percent": 0, "nitrogen": 0}, "nominal_atomic_percent": {"Hf": 12.33, "O": 66.67, "Ti": 18.0, "Zr": 3.0}, "method": "One cell of this glass, which learned potentials quenched from the melt and DFT then relaxed. One cell's values scatter about the glass's. Springs kept the hot anions from pairing. So fast a quench leaves more disorder than a real glass has, and the composition may really crystallise or unmix. VASP then calculated the cells in r²SCAN+rVV10 at one k-point, without spin. A cell counts as relaxed if no force is over 0.15 eV/Å. A learned potential proposes how the ions follow a strain or a field, and directions in which it slides are pinned. That can leave one cell's modulus a fifth too high. The moduli are Voigt's averages, an upper bound. Neighbours are counted within 1.32 times the cation's usual distance to its three nearest anions, and their means are over the cations. The mean bond length averages each kind of bond's median. The formation energy is from the elements' crystals and molecules, whose runs had their own cutoff and k-meshes, with no correction. The electrons' responses are plain r²SCAN's. The spectrum is of independent electrons on a finer mesh, with the empty bands raised by HSE06's shift. Tauc's line is fitted where α is 30,000 to 200,000 per cm, and no gap is given where it ends well below the cells' lowest transitions. The index is at 633 nm, from ε∞ in a finite field, with that spectrum's dispersion.", "check_against_measurements": {"summary": "Against measurements on dense films and bulk glasses of oxides and oxynitrides, this method's mean error, and its root-mean-square error in a change, were: density 1% low and 5% (45 cases); Young's modulus 18% low and 21% (29 cases); index 1% high and 3% (34 cases); dielectric constant κ 3% low and 37% (76 cases); Tauc gap 13% low and 23% (31 cases, and 1 with no value). Over amorphous materials of all sorts, they were 1% high and 2% for 50 bond lengths, and 1% high and 13% for 53 coordination numbers. No formation energy or thermal conductivity was compared.", "properties": {"density": {"bar": "met", "least_change_taken_as_resolved": "12%"}, "Young's modulus": {"bar": "missed, with an error in a change of 21% (23% among films), against a bar of 11% and 64% for predicting no change", "least_change_taken_as_resolved": "26%"}, "refractive index": {"bar": "missed, with an error in a change of 4.1% among films, against a bar of 3.5% and 19% for predicting no change", "least_change_taken_as_resolved": "7%"}, "dielectric constant κ": {"bar": "missed, with an error in a change of 37% (45% among films), against a bar of 15% and 90% for predicting no change", "least_change_taken_as_resolved": "57%"}, "Tauc gap": {"bar": "missed, with an error in a change of 23%, against a bar of 9% and 39% for predicting no change", "least_change_taken_as_resolved": "26%"}, "mean bond length": {"bar": "missed, with an error in a change of 2.7% among films, against a bar of 2% and 22% for predicting no change", "least_change_taken_as_resolved": "4%"}, "mean coordination number": {"bar": "missed, with an error in a change of 13% (15% among films), against a bar of 10% and 69% for predicting no change", "least_change_taken_as_resolved": "17%"}}}, "atoms_in_the_cell": {"Hf": 13, "O": 68, "Ti": 18, "Zr": 3}, "density_g_per_cm3": 6.432, "youngs_modulus_gpa": 171.126, "mean_coordination": 6.206, "mean_bond_length_angstrom": 2.046, "formation_energy_ev_per_atom": -3.503, "bulk_modulus_gpa": 154.41, "shear_modulus_gpa": 65.052, "failures": [], "structure_from_the_learned_potential": {"cubic_cell_side_angstrom": 10.567, "positions_angstrom": {"Hf": [[4.988, 4.592, 8.225], [7.556, 6.601, 9.53], [6.966, 9.883, 10.036], [6.523, 1.547, 2.242], [8.208, 8.317, 4.868], [10.398, 8.631, 10.156], [0.441, 3.01, 2.887], [5.525, 8.213, 7.071], [10.364, 0.388, 4.8], [2.674, 5.73, 2.039], [10.481, 4.813, 5.64], [1.277, 5.008, 8.826], [6.232, 4.638, 1.133]], "O": [[0.551, 0.967, 6.592], [4.355, 4.634, 6.16], [0.552, 9.506, 8.359], [6.67, 3.749, 7.338], [10.005, 2.414, 1.297], [0.999, 5.97, 6.867], [8.77, 3.925, 5.969], [8.389, 5.629, 0.96], [2.678, 0.615, 8.57], [4.581, 2.755, 9.093], [6.787, 8.43, 8.705], [6.783, 7.002, 5.627], [7.642, 0.21, 1.281], [2.142, 3.156, 9.548], [0.655, 3.629, 7.333], [3.962, 8.162, 8.589], [9.445, 9.369, 6.271], [3.562, 4.877, 3.739], [2.057, 5.65, 0.104], [6.06, 6.775, 0.427], [9.52, 4.688, 3.614], [5.427, 2.602, 1.0], [8.287, 8.336, 0.436], [2.439, 9.659, 2.302], [6.052, 0.666, 8.886], [7.036, 8.42, 2.938], [4.422, 7.733, 3.49], [7.992, 2.459, 9.583], [3.058, 2.423, 6.842], [0.316, 7.249, 1.131], [10.319, 9.683, 1.484], [4.308, 10.035, 7.059], [0.835, 4.91, 2.158], [5.354, 9.321, 0.705], [6.522, 9.466, 5.657], [0.007, 1.565, 9.014], [1.95, 8.584, 6.499], [4.088, 7.407, 5.842], [6.439, 4.737, 9.734], [1.922, 7.181, 3.405], [9.355, 7.576, 8.813], [6.059, 6.282, 7.808], [8.778, 10.064, 3.819], [8.495, 5.494, 8.05], [8.372, 1.221, 7.08], [3.563, 7.45, 1.073], [7.412, 3.42, 2.391], [1.394, 3.767, 4.735], [9.366, 6.714, 5.732], [2.223, 9.07, 10.14], [0.819, 9.235, 4.308], [9.577, 2.152, 4.142], [4.985, 0.437, 2.914], [3.455, 0.886, 0.786], [9.465, 7.629, 3.123], [5.562, 1.681, 6.609], [3.435, 10.094, 4.625], [1.29, 1.171, 3.589], [3.853, 2.114, 4.291], [5.891, 5.918, 2.694], [3.337, 5.628, 8.625], [2.448, 2.718, 1.996], [10.223, 4.448, 9.841], [4.109, 4.57, 0.949], [8.916, 10.187, 9.399], [6.692, 4.582, 4.793], [1.204, 7.189, 9.007], [6.858, 1.735, 4.249]], "Ti": [[3.523, 2.859, 0.345], [3.469, 9.614, 0.807], [9.736, 0.255, 7.894], [2.932, 7.083, 9.857], [8.534, 9.293, 2.062], [7.548, 5.319, 6.609], [1.495, 2.107, 7.852], [9.697, 2.788, 10.15], [7.121, 2.09, 8.014], [4.352, 1.274, 7.928], [3.023, 1.041, 2.855], [2.912, 8.404, 4.701], [3.213, 3.547, 5.169], [0.784, 8.508, 2.658], [2.628, 9.375, 8.037], [5.586, 7.691, 1.965], [9.742, 5.97, 2.064], [7.934, 3.378, 4.238]], "Zr": [[5.31, 0.425, 5.047], [5.096, 5.975, 4.596], [0.06, 7.751, 7.157]]}}, "structure_relaxed_by_dft": {"cubic_cell_side_angstrom": 10.546, "positions_angstrom": {"Hf": [[4.98, 4.577, 8.204], [7.543, 6.585, 9.511], [6.958, 9.863, 10.01], [6.508, 1.551, 2.23], [8.193, 8.304, 4.859], [10.38, 8.617, 10.143], [0.456, 3.002, 2.877], [5.519, 8.199, 7.055], [10.343, 0.399, 4.802], [2.673, 5.723, 2.039], [10.461, 4.796, 5.631], [1.267, 5.005, 8.813], [6.226, 4.636, 1.125]], "O": [[0.556, 0.956, 6.595], [4.346, 4.631, 6.152], [0.552, 9.483, 8.343], [6.665, 3.741, 7.324], [9.993, 2.392, 1.295], [0.996, 5.957, 6.854], [8.745, 3.904, 5.948], [8.359, 5.609, 0.955], [2.67, 0.611, 8.55], [4.56, 2.747, 9.077], [6.782, 8.406, 8.681], [6.763, 7.0, 5.616], [7.626, 0.215, 1.271], [2.122, 3.148, 9.517], [0.629, 3.626, 7.319], [3.96, 8.139, 8.572], [9.418, 9.358, 6.264], [3.557, 4.87, 3.737], [2.053, 5.645, 0.105], [6.037, 6.756, 0.413], [9.507, 4.677, 3.603], [5.424, 2.599, 0.975], [8.26, 8.318, 0.434], [2.439, 9.651, 2.3], [6.036, 0.659, 8.866], [7.022, 8.413, 2.934], [4.41, 7.729, 3.482], [7.965, 2.454, 9.567], [3.045, 2.42, 6.822], [0.318, 7.224, 1.134], [10.309, 9.658, 1.476], [4.302, 10.009, 7.046], [0.847, 4.899, 2.159], [5.346, 9.305, 0.688], [6.517, 9.459, 5.642], [0.005, 1.555, 9.001], [1.947, 8.565, 6.489], [4.085, 7.394, 5.835], [6.424, 4.724, 9.707], [1.916, 7.171, 3.398], [9.347, 7.545, 8.806], [6.049, 6.258, 7.775], [8.773, 10.047, 3.801], [8.492, 5.473, 8.03], [8.357, 1.214, 7.043], [3.564, 7.44, 1.079], [7.399, 3.412, 2.384], [1.391, 3.764, 4.717], [9.334, 6.696, 5.711], [2.214, 9.049, 10.127], [0.808, 9.206, 4.312], [9.559, 2.159, 4.142], [4.97, 0.437, 2.888], [3.439, 0.898, 0.771], [9.446, 7.614, 3.123], [5.54, 1.686, 6.598], [3.419, 10.088, 4.618], [1.283, 1.161, 3.594], [3.851, 2.111, 4.279], [5.884, 5.913, 2.687], [3.329, 5.605, 8.617], [2.446, 2.716, 2.004], [10.204, 4.444, 9.848], [4.099, 4.558, 0.964], [8.907, 10.16, 9.389], [6.683, 4.582, 4.784], [1.222, 7.185, 8.977], [6.839, 1.728, 4.239]], "Ti": [[3.537, 2.851, 0.339], [3.462, 9.606, 0.803], [9.714, 0.248, 7.872], [2.931, 7.063, 9.844], [8.506, 9.286, 2.058], [7.541, 5.321, 6.589], [1.496, 2.12, 7.854], [9.674, 2.776, 10.13], [7.113, 2.087, 7.985], [4.348, 1.253, 7.916], [3.014, 1.042, 2.852], [2.9, 8.392, 4.687], [3.204, 3.541, 5.159], [0.764, 8.492, 2.659], [2.611, 9.347, 8.029], [5.566, 7.669, 1.965], [9.721, 5.947, 2.065], [7.919, 3.354, 4.233]], "Zr": [[5.294, 0.426, 5.033], [5.088, 5.959, 4.598], [0.056, 7.734, 7.138]]}}, "run_times": ["melt and quench on the learned potential PET-MAD-S 1.6 (with VASP's single points, to correct its pressure), 6 runs (99 to 102 atoms): 3,931 to 5,032 s each on 4 vCPUs (AMD EPYC, Intel Xeon).", "r²SCAN+rVV10 relaxation in VASP, 6 runs (99 to 102 atoms): 223 to 1,346 s each on 16 vCPUs (AMD EPYC, Intel Xeon).", "r²SCAN response to a field in VASP, 4 runs (99 to 102 atoms): 958 to 1,740 s each on 16 vCPUs (AMD EPYC, Intel Xeon).", "r²SCAN+rVV10 force constants in VASP, 4 runs (99 to 102 atoms): 817 to 1,574 s each on 16 vCPUs (AMD EPYC, Intel Xeon).", "r²SCAN+rVV10 elastic constants in VASP, 6 runs (99 to 102 atoms): 675 to 1,410 s each on 16 vCPUs (AMD EPYC, Intel Xeon).", "HSE06 levels in VASP, 4 runs (99 to 102 atoms): 178 to 280 s each on 16 vCPUs (AMD EPYC, Intel Xeon).", "r²SCAN optical spectrum in VASP, 4 runs (99 to 102 atoms): 627 to 855 s each on 16 vCPUs (AMD EPYC, Intel Xeon)."]}